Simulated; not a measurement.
{"formula": "NaLi2NpBr8", "space_group": "P-1", "property": "refractive index and optical absorption", "method": {"name": "r²SCAN+rVV10 by independent particles, moved to HSE06's gap, without excitons, local fields, phonons or spin–orbit coupling", "program": "dft", "known_error": "We have no test on magnets, and in our tests on 54 other crystals with direct gaps over 1.2 eV, it missed the refractive index measured below the gap by 3% on average."}, "notes": ["In a magnet one shift for all transitions is crude, and those within an ion's own shell, which colour many such crystals, are missing. With Np, spin–orbit coupling could lower the edge by anything from almost nothing to about 1.2 eV, and no value from this spectrum is corrected for that. If p, d or f levels of Np form a band edge, spin–orbit coupling mixes them, which can brighten a weak or forbidden transition, though not one that parity forbids, and can shrink the spread between polarisations. r²SCAN+rVV10 misplaces the f levels of Np, so the transitions from or to them are unreliable.", "Spin–orbit coupling, which is left out, splits a partly filled f shell, and may change the gap and this spectrum markedly.", "The onsets share the error of HSE06's gap. We have no test on such magnets, and in our tests on four magnetic dioxides of actinides HSE06 missed the measured gap by 0.3 eV on average.", "The remaining notes are on the crystal's structure and ground state.", "A partly filled 5f shell has several states in r²SCAN, and a calculation can end in one that is up to 0.1 eV per atom above the lowest, with another gap and another ranking of the magnetic orders.", "The ground state's moments on neptunium are the spins alone, without the orbital moments that spin–orbit coupling brings. The real moments on neptunium, and their order, may be quite different, or they may vanish.", "r²SCAN puts the filled 5f levels of neptunium too high and the empty ones too low, so the real gap may be much wider than r²SCAN's, as it was by 1.5 to 2 eV in our tests of three dioxides.", "r²SCAN+rVV10 can choose the wrong magnetic order, or give one to a crystal that really has none."], "caution": "The crystal's structure or ground state is in some doubt; see the notes after the results.", "values": {"refractive_index_at_long_wavelengths": 2.12, "electronic_permittivity": 4.51, "refractive_index_at_589_nm": 2.05, "refractive_index_at_589_nm_by_polarisation": {"at 19° from a": 1.83, "at 38° from c": 2.02, "at 22° from b": 2.33}, "birefringence_at_long_wavelengths": 0.189, "birefringence_at_589_nm": 0.506, "abbe_number": null, "onset_of_direct_absorption_at_1_per_μm_eV": 1.25, "onset_above_band_gap_eV": 0.1, "onset_of_direct_absorption_at_10_per_μm_eV": 2.03, "direct_absorption_at_589_nm_per_μm": 14, "efficiency_of_an_ideal_solar_cell_0.5_μm_thick_by_direct_absorption_percent": 29.7}, "structure": {"cell": {"a": 6.664, "b": 6.766, "c": 8.528, "alpha": 72.92, "beta": 90.77, "gamma": 77.89}, "sites": [["Na", "1a", 0, 0, 0], ["Li", "2i", 0.4507, 0.3511, 0.1591], ["Np", "1b", 0, 0, 0.5], ["Br", "2i", 0.0849, 0.2676, 0.2095], ["Br", "2i", 0.1338, 0.2253, 0.6693], ["Br", "2i", 0.3771, 0.7508, 0.5394], ["Br", "2i", 0.401, 0.7388, 0.0783]], "relaxed_in": "r²SCAN+rVV10", "starting_structure": "a calculated one from the Alexandria database"}, "ground_state": {"method": "r²SCAN+rVV10", "program": "dft", "energy_above_hull_meV_per_atom": 92, "magnetic_order": "antiferromagnetic", "kind_of_order_is_decided_in_this_method": false}, "notes_on_the_results": {"notes": ["Every transition is moved up by 0.54 eV, which makes the least direct gap 1.23 eV, as in HSE06. The band gap in HSE06 is 1.16 eV, and without phonons nothing is absorbed between the two.", "The transition across r²SCAN+rVV10's least direct gap is weak: its Kane energy 2|p|²/m is 0.01 eV, as a mean over polarisations. No transition at that point up to 3.0 eV higher has a mean Kane energy of 1 eV.", "Some polarisation reaches 1 per μm at 1.23 eV, and at 1.35 eV all of them do, a spread of 0.12 eV. The first polarisation lies at 20° from c and the last at 49° from b, 87° apart.", "Up to 8 eV, the mean ε₂, smoothed by 0.1 eV, has 7 peaks, of which the lowest in energy and the most prominent are 2.0 at 1.6 eV, 2.1 at 2.1 eV, 2.2 at 4.4 eV and 2.0 at 5.4 eV.", "Light of 589 nm lies above the direct gap, so the index there is the real part of a complex one, which we haven't tested and which can change fast with the wavelength. The mean index doesn't rise from 656 nm to 486, where it is 2.12 and 1.91, so it has no Abbe number.", "Sunlight (AM1.5G) offers 42.1 mA/cm² above the band gap of 1.16 eV, of which a film 500 nm thick on a mirror, with no reflection at its front, absorbs 37.6 by direct transitions. With only the radiative loss of a perfect absorber with that gap, a film's efficiency would be 29.7%.", "The remaining notes are on the crystal's structure and ground state.", "The magnetic order is undecided, since the lowest states are too close to rank with confidence.", "The gap depends on the order: in r²SCAN+rVV10 and on the same k-points, another state, with a net moment of 2.0 μB per formula unit, has a gap that is 0.13 eV narrower."]}, "run_times": {"this_property": ["HSE06 single point with band energies, 2 runs (24 atoms, 12 k-points, bands at 4 k-points, spin-polarised): 22 to 39 min each on 32 vCPUs.", "PBEsol+U single point, 2 runs (24 atoms, 6 k-points, spin-polarised): 5.5 to 7.7 min each on 4 vCPUs (Intel Xeon).", "PBEsol+U search for the lowest filling of the orbitals (24 atoms, 6 k-points, spin-polarised, light settings): 11 min on 4 vCPUs (Intel Xeon).", "r²SCAN+rVV10 single point with independent-particle optics, 2 runs (24 atoms, 72 k-points, spin-polarised): 7.5 min (1 k-point for the optics, 62 empty bands) and 87 min (150 empty bands, k·p interpolation between the k-points) on 16 vCPUs (Intel Xeon).", "Together these used 60 vCPU-hours."]}}